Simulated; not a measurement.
{"formula": "Ag8Zn3In2", "space_group": "P2/m", "property": "electric field gradients and quadrupole couplings", "method": {"name": "r²SCAN", "program": "dft", "known_error": "In our tests on 74 crystals, 83 quadrupole couplings of various elements lay typically 10% from the measured ones, and within 25% four times in five, though small ones can be far off."}, "notes": ["The gradients are for atoms at rest. Vzz is the tensor's principal value of largest size. A coupling is the size of eQVzz/h, for the isotope's tabulated quadrupole moment Q (Stone, IAEA, INDC(NDS)-0833, 2021). A site's number counts its element's sites in the structure's order.", "Spin–orbit coupling is left out, which can move the gradients at and beside In. In our tests it moved some heavy elements' by next to nothing, and Bi's in Bi₂Se₃ by over half."], "caution": "Some of these results are doubtful; see the notes after them.", "values": {"sites": {"Ag1": {"Vzz_1e21_V_per_m2": -2.25, "asymmetry": 0.06}, "Ag2": {"Vzz_1e21_V_per_m2": 2.9, "asymmetry": 0.15}, "Ag3": {"Vzz_1e21_V_per_m2": -2.19, "asymmetry": 0.49}, "Ag4": {"Vzz_1e21_V_per_m2": 3.43, "asymmetry": 0.04}, "Zn1": {"Vzz_1e21_V_per_m2": -2.98, "asymmetry": 0.94, "isotope": "67Zn", "quadrupole_coupling_size_MHz": 8.8, "highest_NQR_line_MHz": 2.35}, "Zn2": {"Vzz_1e21_V_per_m2": 3.47, "asymmetry": 0.95, "isotope": "67Zn", "quadrupole_coupling_size_MHz": 10.2, "highest_NQR_line_MHz": 2.73}, "In": {"Vzz_1e21_V_per_m2": -5.13, "asymmetry": 0.08, "Vzz_axis": "at 79° to its shortest bond (to Ag)", "isotope": "115In", "quadrupole_coupling_size_MHz": 95.8, "highest_NQR_line_MHz": 16.0}}}, "structure": {"cell": {"a": 9.477, "b": 2.926, "c": 9.585, "beta": 118.91}, "sites": [["Ag", "2m", 0.2082, 0, 0.3113], ["Ag", "2m", 0.3425, 0, 0.8631], ["Ag", "2n", 0.1653, 0.5, 0.5527], ["Ag", "2n", 0.2834, 0.5, 0.0879], ["Zn", "1a", 0, 0, 0], ["Zn", "2n", 0.0634, 0.5, 0.7739], ["In", "2m", 0.4665, 0, 0.6428]], "relaxed_in": "r²SCAN", "starting_structure": "a calculated one from the Alexandria database"}, "ground_state": {"method": "r²SCAN", "program": "dft", "energy_above_hull_meV_per_atom": 74, "magnetic_order": "none"}, "notes_on_the_results": {"notes": ["At In, a coarser mesh of k-points changes the gradient by 7%.", "By Löwdin's projections, In's p orbital along the axis of Vzz holds 0.98 electrons, and the two across it 0.77 each on average. These counts move charge from anions to cations, so they compare only between sites with like neighbours, and to about 0.03 electron. In our tests such counts followed large changes of a gradient, but not always those of about 10%.", "At Ag1, Ag2, Ag3, Ag4, Zn1 and Zn2, a coarser mesh of k-points may change the gradient by up to a quarter, or by 0.04 × 10²¹ V/m² where it is small.", "Where the asymmetry is near 1, Vzz's sign and axis say little."]}, "run_times": {"this_property": ["r²SCAN single point with electric field gradients, 2 runs (13 atoms): 19 s (816 k-points) and 29 s (360 k-points) on 16 vCPUs.", "r²SCAN single point (13 atoms, 360 k-points): 14 s on 16 vCPUs (AMD EPYC).", "Together these used 17 vCPU-minutes."]}}